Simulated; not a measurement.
{"molecule": "PdCpH", "what": "How (cyclopentadienyl)hydridopalladium ionises, takes up an electron and breaks into ions, in the gas", "formula": "C5H6Pd", "ligands": {"Cp": "cyclopentadienyl"}, "about": "Each species is calculated as one molecule in vacuum, in its lowest form found. Molecules are chosen to fill series, and some have never been made.", "series": ["The ions of MCpH, in the gas", "The ions of PdHX, in the gas", "The ions of PdCpX, in the gas", "The ions of PdCp₂₋ₙHₙ, in the gas", "Ions by the loss of Cp from MCpH, in the gas", "Ions by the loss of X from PdHX, in the gas", "Ions by the loss of Cp from PdCpX, in the gas", "Ions by the loss of H from MCpH, in the gas", "Ions by the loss of H from PdHX, in the gas", "Ions by the loss of X from PdCpX, in the gas"], "method": {"program": "PySCF 2.15.1, with density fitting. Our own code converges most of its orbitals, by direct minimisation, moves the atoms, and does some of its sums in a faster order.", "structures": "Relaxed in ωB97X-D3(BJ) and def2-TZVP (def2-SVP on C and H past 12 atoms), with core potentials beyond Kr, and with diffuse s and p functions for an anion. Differences of its forces gave the harmonic vibrations. Hirshfeld's charges and spins rest on spherical, spin-restricted Hartree–Fock atoms in their ground configurations, with fractional fillings.", "search": "A neutral's shapes, conformers and spins were searched with the learned potential OrbMol-v2, and then with DFT. Each ion was relaxed in its likely spins, first in def2-SVP, from the neutral's structure, from forms that the potential proposed and, with up to 8 atoms, from stretched and bent ones. It's the lowest form that any start reached, even if its bonds changed. Other isomers weren't searched for, and may lie lower.", "energies": "Differences of single points on those structures, with all electrons and scalar relativity (X2C), in x2c-TZVPPall with diffuse s, p and d functions (on H, x2c-TZVPall with a diffuse s). Each electronic state is the lowest found in ωB97X-D3(BJ), and the other methods start from it. Open shells are unrestricted, and so is a singlet where that was found to lower it. The main method is ωB97M-V, whose VV10 term is added after convergence, and B2GP-PLYP is a double hybrid. Each species has the spin that is lowest in ωB97M-V, unless all three other functionals put another lower. PBE0, and r²SCAN more so, tend to spread a hole or an extra electron too widely, which makes such ions too stable. An anion counts only if it holds its electron, in ωB97M-V and at its own structure, since the energy of one that doesn't depends on the basis.", "CCSD(T)": "On BHandHLYP's determinant of the same state, in x2c-QZVPPall with diffuse s to f functions (on H, x2c-TZVPPall with diffuse s and p). The empty orbitals are cut to the natural ones with fillings over about 10⁻⁴, and MP2 adds the rest. The valence is correlated, with the outer core of groups 1 to 12 and the filled d shell of groups 13 and 14. It isn't extrapolated to a complete basis.", "shared_terms": "Every method's value includes the same spin–orbit shift, from two-component X2C with Boettger's screening, in a split-valence basis, with 30% exact and 70% non-collinear Slater exchange, whose spin part is scaled where a transition metal's spin would otherwise change. In tests that scaling itself lowered a state by up to 0.14 eV (2% of an ionisation energy), and which states had it isn't recorded. The shift can also miss much of a degenerate level's lowering, which matters most in small radicals of heavy metals. Adiabatic values and thresholds are for 0 K, with the same unscaled zero-point energies. Vertical ones have none. An affinity is positive where the anion lies below the neutral.", "neutrals_whose_search_was_refined_in_PBE0-D3(BJ)_in_dft": ["PdCpH", "Cp", "PdCp"]}, "checks_against_measurements": ["On 24 measured vertical ionisation energies of transition metals' compounds (d⁰ and d¹⁰ halides and oxides, metallocenes and two carbonyls), ωB97M-V is off by a mean of 0.22 eV (2.3%), which passes the limit of 5% that was set beforehand, as do its trends. It had no case like this one, so this counts as unchecked.", "On 23 measured adiabatic ionisation energies of transition metals' compounds (small oxides, carbonyls, Cp compounds and three monofluorides), ωB97M-V is off by a mean of 0.22 eV (2.9%), which passes the limit of 5% that was set beforehand, as do its trends. It had no case like this one, so this counts as unchecked.", "On 36 measured adiabatic electron affinities of transition metals' compounds (mostly oxides and carbonyls, with only two halides), ωB97M-V is off by a mean of 0.20 eV (9.8%), which passes the limit of 12% that was set beforehand, as do its trends. It had no case like this one, so this counts as unchecked.", "On 14 measured vertical detachment energies (two thirds of them of metal halides' closed-shell anions), ωB97M-V is off by a mean of 0.13 eV (2.7%), but that is too few to judge. It gave no value for 1 more. Its mean signed error is -2.0%, and its largest is 0.22 eV. Its differences between related molecules are 17% off, and 5 of the 5 that are clearly not zero have the right sign. The other methods' mean errors are PBE0-D3(BJ) 11.1% on 14, r²SCAN-D4 15.0% on 14, B2GP-PLYP-D3(BJ) 5.4% on 14, CCSD(T) 1.2% on 14.", "On 16 measured thresholds of dissociative ionisation (of halomethanes, three hydrides and three carbonyls), ωB97M-V is off by a mean of 0.25 eV (2.1%), which passes the limit of 3% that was set beforehand, as do its trends. It had no case like this one, so this counts as unchecked.", "Vertical affinities and the other thresholds have no check of their own."], "check_of_the_search": "120 of these molecules, of up to 25 atoms, were drawn at random and calculated again from other starts, with twice the search. Of 63 main-group ones, 59 kept their ionisation energies and adiabatic affinity within 0.05 eV (about 0.5% of an ionisation energy), and in 1 a value changed by over 0.2 eV or only one search found the ion. Of 57 with a transition metal, 54 kept their ionisation energies and adiabatic affinity within 0.05 eV (about 0.5% of an ionisation energy), and in none a value changed by over 0.2 eV or only one search found the ion.", "check_in_a_second_code": "Psi4 1.11 repeated ωB97M-V's single points for 56 small molecules drawn at random, from its own first guess and with no search for the electronic state. Of 99 adiabatic ionisation energies and affinities, 88 agree within 0.02 eV (about 0.2% of an ionisation energy, or 1% of an affinity), and 9 differ by over 0.1 eV. In 8 of those Psi4's total energies are the higher, as they would be if it stopped in a higher state. The median difference is 0.3 meV. ", "doubts": ["Some of these results are doubtful; see the notes after them."], "ionisation": {"vertical_ionisation_energy": {"eV": {"ωB97M-V": 7.66, "PBE0-D3(BJ)": 7.51, "r²SCAN-D4": 7.39, "B2GP-PLYP-D3(BJ)": 7.59, "CCSD(T)": 7.69}, "agreement": "They agree on its sign, and span 0.30 eV (4% of ωB97M-V's).", "of_which_eV": {"spin–orbit": 0.0}}, "adiabatic_ionisation_energy": {"the_ion_is": "rearranged", "eV": {"ωB97M-V": 6.32, "PBE0-D3(BJ)": 6.35, "r²SCAN-D4": 6.53, "B2GP-PLYP-D3(BJ)": 6.59, "CCSD(T)": 6.59}, "agreement": "They agree on its sign, and span 0.27 eV (4% of ωB97M-V's).", "of_which_eV": {"zero-point": 0.12, "spin–orbit": 0.0}}, "the_ion's_relaxation_from_the_neutral's_structure_in_ωB97M-V_eV": -1.46, "the_orbital_that_is_emptied_in_ωB97M-V": {"percent_on": {"C 2p": 72, "Pd 4d": 27}, "rms_radius_Å": 1.9, "without_that_electron_it_is_a": "doublet"}, "notes": ["PdCpH⁺ has 1 stretched or broken Pd–H bond (2.91 Å) and 1 new C–H contact at a bonding distance (1.09 Å).", "A spectrum is unlikely to show the adiabatic value, since that form is so unlike the neutral, and a barrier may lie between them.", "In the search's def2-SVP, the lowest form with the neutral's bonds is a doublet 1.3 eV higher, which may not be a minimum."]}, "attachment": {"vertical_electron_affinity": {"eV": {"ωB97M-V": 0.99, "PBE0-D3(BJ)": 1.01, "r²SCAN-D4": 1.1, "B2GP-PLYP-D3(BJ)": 0.99, "CCSD(T)": 1.05}, "agreement": "They agree on its sign, and span 0.11 eV (11% of ωB97M-V's).", "of_which_eV": {"spin–orbit": 0.0}}, "adiabatic_electron_affinity": {"eV": {"ωB97M-V": 1.58, "PBE0-D3(BJ)": 1.5, "r²SCAN-D4": 1.49, "B2GP-PLYP-D3(BJ)": 1.37, "CCSD(T)": 1.47}, "agreement": "They agree on its sign, and span 0.21 eV (13% of ωB97M-V's).", "of_which_eV": {"zero-point": 0.11, "spin–orbit": 0.01}}, "anion's_vertical_detachment_energy": {"eV": {"ωB97M-V": 2.27, "PBE0-D3(BJ)": 2.1, "r²SCAN-D4": 2.02, "B2GP-PLYP-D3(BJ)": 2.18, "CCSD(T)": 2.26}, "agreement": "They agree on its sign, and span 0.25 eV (11% of ωB97M-V's)."}, "the_ion's_relaxation_from_the_neutral's_structure_in_ωB97M-V_eV": -0.46, "the_extra_electron's_orbital_in_the_relaxed_anion_in_ωB97M-V": {"percent_on": {"Pd 4d": 38, "C 2p": 30, "H 1s": 13, "Pd 5s": 12, "beyond the free atoms' filled and partly filled shells": 6}, "rms_radius_Å": 2.0, "note": "One of the two states is a broken-symmetry singlet, which can make this orbital too local.", "without_that_electron_it_is_a": "singlet"}}, "breaking": {"a_threshold_is": "The least energy that an electron has to bring, for two parts at rest in their lowest forms. An ion can appear later than that, since no barrier or rate of breaking is calculated, and attachment happens only at the molecule's resonances, which aren't calculated either. A negative threshold means that the step gives out energy. To break a bond into neutrals or an ion pair, an electron usually has to excite the molecule first, which can take several eV more than the energy given. Only the breaks that are listed were calculated, and another, such as one within a ligand or the loss of H2 or HX, may need less.", "breaks": [{"parts": [{"species": "PdH", "name": "palladium monohydride", "spins": {"PdH": "doublet", "PdH⁺": "singlet", "PdH⁻": "singlet"}, "in_ωB97M-V_eV": {"adiabatic ionisation energy": 8.54, "adiabatic electron affinity": 1.01}}, {"species": "Cp", "name": "cyclopentadienyl radical", "spins": {"Cp": "doublet", "Cp⁺": "triplet", "Cp⁻": "singlet"}, "in_ωB97M-V_eV": {"adiabatic ionisation energy": 8.32, "adiabatic electron affinity": 1.78}}], "thresholds": [{"bond dissociation energy at 0 K": "PdCpH → PdH + Cp", "eV": {"ωB97M-V": 1.91, "PBE0-D3(BJ)": 1.94, "r²SCAN-D4": 2.12, "B2GP-PLYP-D3(BJ)": 2.3, "CCSD(T)": 2.23}, "agreement": "They agree on its sign, and span 0.39 eV (20% of ωB97M-V's).", "of_which_eV": {"zero-point": -0.21, "spin–orbit": 0.0}}, {"dissociative ionisation": "e⁻ + PdCpH → PdH⁺ + Cp + 2 e⁻", "eV": {"ωB97M-V": 10.45, "PBE0-D3(BJ)": 10.68, "r²SCAN-D4": 10.97, "B2GP-PLYP-D3(BJ)": 10.91, "CCSD(T)": 10.74}, "agreement": "They agree on its sign, and span 0.52 eV (5% of ωB97M-V's).", "of_which_eV": {"zero-point": -0.18, "spin–orbit": 0.0}, "dissociation_energy_of_PdCpH⁺_into_these_in_ωB97M-V_eV": 4.13}, {"dissociative ionisation": "e⁻ + PdCpH → PdH + Cp⁺ + 2 e⁻", "eV": {"ωB97M-V": 10.23, "PBE0-D3(BJ)": 10.19, "r²SCAN-D4": 10.31, "B2GP-PLYP-D3(BJ)": 10.48, "CCSD(T)": 10.62}, "agreement": "They agree on its sign, and span 0.43 eV (4% of ωB97M-V's).", "of_which_eV": {"zero-point": -0.13, "spin–orbit": 0.0}, "dissociation_energy_of_PdCpH⁺_into_these_in_ωB97M-V_eV": 3.91}, {"dissociative attachment": "e⁻ + PdCpH → PdH⁻ + Cp", "eV": {"ωB97M-V": 0.9, "PBE0-D3(BJ)": 0.82, "r²SCAN-D4": 0.83, "B2GP-PLYP-D3(BJ)": 0.98, "CCSD(T)": 0.91}, "agreement": "They agree on its sign, and span 0.16 eV (18% of ωB97M-V's).", "of_which_eV": {"zero-point": -0.22, "spin–orbit": 0.01}, "dissociation_energy_of_PdCpH⁻_into_these_in_ωB97M-V_eV": 2.48}, {"dissociative attachment": "e⁻ + PdCpH → PdH + Cp⁻", "eV": {"ωB97M-V": 0.13, "PBE0-D3(BJ)": 0.21, "r²SCAN-D4": 0.43, "B2GP-PLYP-D3(BJ)": 0.46, "CCSD(T)": 0.42}, "agreement": "They agree on its sign, and span 0.33 eV (254% of ωB97M-V's).", "of_which_eV": {"zero-point": -0.21, "spin–orbit": 0.0}, "dissociation_energy_of_PdCpH⁻_into_these_in_ωB97M-V_eV": 1.7}, {"ion pair": "e⁻ + PdCpH → PdH⁺ + Cp⁻ + e⁻", "eV": {"ωB97M-V": 8.67, "PBE0-D3(BJ)": 8.95, "r²SCAN-D4": 9.28, "B2GP-PLYP-D3(BJ)": 9.07, "CCSD(T)": 8.92}, "agreement": "They agree on its sign, and span 0.61 eV (7% of ωB97M-V's).", "of_which_eV": {"zero-point": -0.18, "spin–orbit": 0.0}}]}, {"parts": [{"species": "PdCp", "name": "(cyclopentadienyl)palladium", "spins": {"PdCp": "doublet", "PdCp⁺": "triplet", "PdCp⁻": "singlet"}, "in_ωB97M-V_eV": {"adiabatic ionisation energy": 6.98, "adiabatic electron affinity, to PdCp⁻ (rearranged)": 1.21}, "notes": ["PdCp⁻ has 2 stretched or broken Pd–C bonds (3.37 Å).", "In the search's def2-SVP, the lowest form with the neutral's bonds is a singlet 0.2 eV higher, which may not be a minimum."]}, {"species": "H", "name": "hydrogen atom", "spins": {"H": "doublet", "H⁺": "singlet", "H⁻": "singlet"}, "in_ωB97M-V_eV": {"adiabatic ionisation energy": 13.45, "adiabatic electron affinity": 0.76}}], "thresholds": [{"bond dissociation energy at 0 K": "PdCpH → PdCp + H", "eV": {"ωB97M-V": 2.33, "PBE0-D3(BJ)": 2.38, "r²SCAN-D4": 2.63, "B2GP-PLYP-D3(BJ)": 2.55, "CCSD(T)": 2.58}, "agreement": "They agree on its sign, and span 0.30 eV (13% of ωB97M-V's).", "of_which_eV": {"zero-point": -0.27, "spin–orbit": -0.02}}, {"dissociative ionisation": "e⁻ + PdCpH → PdCp⁺ + H + 2 e⁻", "eV": {"ωB97M-V": 9.31, "PBE0-D3(BJ)": 9.21, "r²SCAN-D4": 9.34, "B2GP-PLYP-D3(BJ)": 9.31, "CCSD(T)": 9.52}, "agreement": "They agree on its sign, and span 0.31 eV (3% of ωB97M-V's).", "of_which_eV": {"zero-point": -0.19, "spin–orbit": 0.0}, "dissociation_energy_of_PdCpH⁺_into_these_in_ωB97M-V_eV": 2.99}, {"dissociative ionisation": "e⁻ + PdCpH → PdCp + H⁺ + 2 e⁻", "eV": {"ωB97M-V": 15.78, "PBE0-D3(BJ)": 16.02, "r²SCAN-D4": 16.24, "B2GP-PLYP-D3(BJ)": 16.13, "CCSD(T)": 16.18}, "agreement": "They agree on its sign, and span 0.46 eV (3% of ωB97M-V's).", "of_which_eV": {"zero-point": -0.27, "spin–orbit": -0.02}, "dissociation_energy_of_PdCpH⁺_into_these_in_ωB97M-V_eV": 9.46}, {"dissociative attachment": "e⁻ + PdCpH → PdCp⁻ (rearranged) + H", "eV": {"ωB97M-V": 1.12, "PBE0-D3(BJ)": 1.09, "r²SCAN-D4": 1.27, "B2GP-PLYP-D3(BJ)": 1.04, "CCSD(T)": 1.21}, "agreement": "They agree on its sign, and span 0.23 eV (21% of ωB97M-V's).", "of_which_eV": {"zero-point": -0.28, "spin–orbit": 0.01}, "dissociation_energy_of_PdCpH⁻_into_these_in_ωB97M-V_eV": 2.7}, {"dissociative attachment": "e⁻ + PdCpH → PdCp + H⁻", "eV": {"ωB97M-V": 1.57, "PBE0-D3(BJ)": 1.8, "r²SCAN-D4": 1.95, "B2GP-PLYP-D3(BJ)": 2.05, "CCSD(T)": 1.86}, "agreement": "They agree on its sign, and span 0.48 eV (31% of ωB97M-V's).", "of_which_eV": {"zero-point": -0.27, "spin–orbit": -0.02}, "dissociation_energy_of_PdCpH⁻_into_these_in_ωB97M-V_eV": 3.15}, {"ion pair": "e⁻ + PdCpH → PdCp⁺ + H⁻ + e⁻", "eV": {"ωB97M-V": 8.55, "PBE0-D3(BJ)": 8.63, "r²SCAN-D4": 8.67, "B2GP-PLYP-D3(BJ)": 8.8, "CCSD(T)": 8.79}, "agreement": "They agree on its sign, and span 0.25 eV (3% of ωB97M-V's).", "of_which_eV": {"zero-point": -0.19, "spin–orbit": 0.0}}]}], "notes": ["In ωB97M-V the lowest dissociative ionisation here is e⁻ + PdCpH → PdCp⁺ + H + 2 e⁻, at 9.31 eV. It's the lowest in the other methods too.", "In ωB97M-V the lowest dissociative attachment here is e⁻ + PdCpH → PdH + Cp⁻, at 0.13 eV. It's the lowest in the other methods too."]}, "structures": [{"species": "PdCpH", "spin": "singlet", "spins_relaxed": ["singlet", "triplet"], "electronic_energies_of_other_low_spins_over_this_one_eV": {"triplet": {"ωB97M-V": 0.47, "PBE0-D3(BJ)": 0.37, "r²SCAN-D4": 0.28, "B2GP-PLYP-D3(BJ)": 0.56}}, "in_ωB97X-D3(BJ)": {"parts": [{"part": "Pd", "count": 1, "Hirshfeld_charge_e": 0.5}, {"part": "Cp", "count": 1, "distances_Å": {"Pd–C": [2.097, 2.376, 2.378, 2.579, 2.58]}, "Hirshfeld_charge_e": -0.35}, {"part": "H", "count": 1, "distances_Å": {"Pd–H": 1.532}, "Hirshfeld_charge_e": -0.15}], "angles_degrees": {"Cp–Pd–H": [126]}, "zero_point_energy_eV": 2.471, "atoms_Å": "Pd 0.000 0.000 0.000; C 1.595 1.334 0.277; C 1.146 1.256 1.662; C 1.466 -0.008 2.124; C 2.223 -0.705 1.099; C 2.373 0.131 0.007; H 1.616 2.234 -0.319; H 0.610 2.029 2.192; H 1.215 -0.413 3.094; H 2.621 -1.706 1.194; H 2.909 -0.077 -0.907; H -0.642 0.881 -1.076"}}, {"species": "PdCpH⁺", "spin": "doublet", "⟨S²⟩_in_ωB97M-V": 0.75, "spins_relaxed": ["doublet", "quartet"], "starts_relaxed": {"by the learned potential": 28, "by DFT": 4}, "in_ωB97X-D3(BJ)": {"parts": [{"part": "Pd", "count": 1, "Hirshfeld_charge_e": 0.69, "Hirshfeld_spin": 0.65}, {"part": "Cp", "count": 1, "distances_Å": {"Pd–C": [2.219, 2.241, 2.371, 2.415, 2.703]}, "Hirshfeld_charge_e": 0.23, "Hirshfeld_spin": 0.35}, {"part": "H", "count": 1, "distances_Å": {"Pd–H": 2.908}, "Hirshfeld_charge_e": 0.08, "Hirshfeld_spin": 0.0}], "angles_degrees": {"Cp–Pd–H": [49]}, "zero_point_energy_eV": 2.586, "atoms_Å": "Pd 0.000 0.000 0.000; C 0.739 2.345 -1.123; C 0.434 2.304 0.352; C 1.329 1.472 0.994; C 2.108 0.762 -0.024; C 1.684 1.181 -1.266; H 1.259 3.282 -1.372; H -0.279 2.952 0.845; H 1.454 1.370 2.064; H 2.893 0.046 0.177; H 2.068 0.820 -2.211; H -0.140 2.301 -1.772"}}, {"species": "PdCpH⁻", "spin": "doublet", "⟨S²⟩_in_ωB97M-V": 0.75, "spins_relaxed": ["doublet", "quartet"], "starts_relaxed": {"by the learned potential": 24, "by DFT": 3}, "in_ωB97X-D3(BJ)": {"parts": [{"part": "Pd", "count": 1, "Hirshfeld_charge_e": 0.24, "Hirshfeld_spin": 0.78}, {"part": "Cp", "count": 1, "distances_Å": {"Pd–C": [2.442, 2.517, 2.584, 2.635, 2.668]}, "Hirshfeld_charge_e": -0.9, "Hirshfeld_spin": 0.14}, {"part": "H", "count": 1, "distances_Å": {"Pd–H": 1.606}, "Hirshfeld_charge_e": -0.34, "Hirshfeld_spin": 0.09}], "angles_degrees": {"Cp–Pd–H": [146]}, "zero_point_energy_eV": 2.36, "atoms_Å": "Pd 0.000 0.000 0.000; C 2.001 1.703 0.461; C 1.293 1.555 1.690; C 1.389 0.206 2.088; C 2.129 -0.492 1.090; C 2.542 0.452 0.108; H 2.093 2.619 -0.109; H 0.759 2.338 2.213; H 0.956 -0.230 2.979; H 2.411 -1.537 1.126; H 3.123 0.233 -0.779; H -1.325 0.443 -0.792"}}], "notes_on_the_results": {"doubts": ["ωB97M-V is 0.40 eV from CCSD(T) for e⁻ + PdCpH → PdCp + H⁺ + 2 e⁻ (and over 0.35 eV for 1 more threshold), so the main value is unsure.", "PdCp keeps 1 imaginary mode, of up to 122i cm⁻¹, which pushing the atoms that way didn't remove.", "In ωB97M-V, PdCpH at the anion's structure is a mixture of spins (⟨S²⟩ is 0.36, against 0.00 for a pure singlet), and no energy is corrected for that.", "The run of PdCpH at the anion's structure with spin–orbit coupling didn't converge in its own spin, so its values lack that shift."]}, "run_times": ["ωB97X-D3(BJ) relaxations of a neutral species, with its vibrations, and its single points in four functionals and with spin–orbit coupling, and its ions at that structure, its Hartree–Fock orbitals and its dipole in small fields, in PySCF, 2 runs (11 to 12 atoms): 878 to 1,752 s each on 8 vCPUs (AMD EPYC).", "CCSD(T) in a quadruple-zeta basis, in PySCF, 12 runs (11 to 12 atoms): 374 to 7,475 s each on 16 vCPUs (AMD EPYC, Intel Xeon).", "search over the ions' shapes, conformers and spins, with the learned potential OrbMol-v2, 3 runs (10 to 12 atoms): 28 to 67 s each on 4 vCPUs (AMD EPYC).", "ωB97X-D3(BJ) relaxations of a cation, with its vibrations, and its single points in four functionals and with spin–orbit coupling, in PySCF, 2 runs (11 to 12 atoms): 1,039 to 1,054 s each on 8 vCPUs (AMD EPYC).", "ωB97X-D3(BJ) relaxations of an anion, with its vibrations, and its single points in four functionals and with spin–orbit coupling, in PySCF, 2 runs (11 to 12 atoms): 1,539 to 1,667 s each on 8 vCPUs (AMD EPYC).", "search over shapes, conformers and spins, with the learned potential OrbMol-v2 (2 atoms): 9 s on 4 vCPUs (AMD EPYC).", "ωB97X-D3(BJ) relaxations of a neutral species, with its vibrations, and its single points in four functionals and with spin–orbit coupling, and its ions at that structure, its Hartree–Fock orbitals and its dipole in small fields, in PySCF, 3 runs (1 to 10 atoms): 6 to 519 s each on 4 vCPUs (AMD EPYC).", "CCSD(T) in a quadruple-zeta basis, in PySCF, 6 runs (1 to 2 atoms): 4 to 94 s each on 4 vCPUs (AMD EPYC).", "ωB97X-D3(BJ) relaxations of a cation, with its vibrations, and its single points in four functionals and with spin–orbit coupling, in PySCF, 3 runs (1 to 10 atoms): 4 to 537 s each on 4 vCPUs (AMD EPYC).", "ωB97X-D3(BJ) relaxations of an anion, with its vibrations, and its single points in four functionals and with spin–orbit coupling, in PySCF, 3 runs (1 to 10 atoms): 4 to 441 s each on 4 vCPUs (AMD EPYC).", "CCSD(T) in a quadruple-zeta basis, in PySCF, 3 runs (10 atoms): 145 to 487 s each on 8 vCPUs (AMD EPYC, Intel Xeon).", "a repeat of two charges' ωB97M-V single points, for the orbital between them, in PySCF (12 atoms): 227 s on 8 vCPUs (Intel Xeon)."]}